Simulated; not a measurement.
{"formula": "Li2TiGeO5", "space_group": "P4/nmm", "property": "electric field gradients and quadrupole couplings", "method": {"name": "r²SCAN", "program": "dft", "known_error": "In our tests on 74 crystals, 83 quadrupole couplings of various elements lay typically 10% from the measured ones, and within 25% four times in five, though small ones can be far off."}, "notes": ["The gradients are for atoms at rest. Vzz is the tensor's principal value of largest size. A coupling is the size of eQVzz/h, for the isotope's tabulated quadrupole moment Q (Stone, IAEA, INDC(NDS)-0833, 2021). A site's number counts its element's sites in the structure's order.", "The remaining notes are on the crystal's structure and ground state.", "In a wide-gap oxide of Ti, V, Nb, Ta, Mo or W, the gap in r²SCAN is typically 0 to 15% below the measured edge of absorption, by our tests."], "values": {"sites": {"Li": {"Vzz_1e21_V_per_m2": 0.26, "asymmetry": 0.13, "isotope": "7Li", "quadrupole_coupling_size_MHz": 0.252, "highest_NQR_line_MHz": 0.126}, "Ti": {"Vzz_1e21_V_per_m2": 1.54, "asymmetry": 0.0, "Vzz_axis": "along c (towards a neighbouring O)", "isotope": "49Ti", "quadrupole_coupling_size_MHz": 9.19, "highest_NQR_line_MHz": 1.97}, "Ge": {"Vzz_1e21_V_per_m2": 0.48, "asymmetry": 0.0, "isotope": "73Ge", "quadrupole_coupling_size_MHz": 2.29, "highest_NQR_line_MHz": 0.381}, "O1": {"Vzz_1e21_V_per_m2": -1.53, "asymmetry": 0.0, "isotope": "17O", "quadrupole_coupling_size_MHz": 0.947, "highest_NQR_line_MHz": 0.284}, "O2": {"Vzz_1e21_V_per_m2": 8.83, "asymmetry": 0.18, "isotope": "17O", "quadrupole_coupling_size_MHz": 5.47, "highest_NQR_line_MHz": 1.63}}}, "structure": {"origin_choice": 2, "cell": {"a": 6.603, "c": 4.432}, "sites": [["Li", "4d", 0, 0, 0], ["Ti", "2c", 0.25, 0.25, 0.3914], ["Ge", "2b", 0.75, 0.25, 0.5], ["O", "2c", 0.25, 0.25, 0.7756], ["O", "8i", 0.25, 0.5367, 0.2662]], "relaxed_in": "r²SCAN", "starting_structure": "a calculated one from the Materials Project"}, "ground_state": {"method": "r²SCAN", "program": "dft", "energy_above_hull_meV_per_atom": 1, "magnetic_order": "none"}, "run_times": {"this_property": ["r²SCAN single point with electric field gradients (18 atoms, 192 k-points): 10 s on 4 vCPUs (AMD EPYC)."]}}